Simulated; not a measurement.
{"formula": "LiNiNpS3", "space_group": "P2_1/m", "property": "plasma frequency and Fermi velocity", "method": {"name": "r²SCAN", "program": "The DFT code and BoltzTraP2 26.3.1", "known_error": "In our tests on 28 metals, its plasma frequencies missed the measured ones by 13% in the median and were mostly too high, most of all in the magnets Fe and FeSn, at 1.7 and 2.6 times the measured."}, "notes": ["BoltzTraP2 interpolated the bands from 310 irreducible k-points. The sums over the Fermi surface are at 300 K, without spin–orbit coupling. The plasma frequency is Drude's, unscreened. All electrons are taken to have one mean free path λ, which isn't calculated. Correlations that make electrons heavier are left out.", "In reality an actinide's 5f bands are much changed by spin–orbit coupling and by correlation, which are left out, so these figures are only a rough guide wherever those bands reach the Fermi level.", "These are the figures of the magnetic order that is given, and can change much with that order.", "The remaining notes are on the crystal's structure and ground state.", "A partly filled 5f shell has several states in r²SCAN, and a calculation can end in one that is up to 0.1 eV per atom above the lowest, with another gap and another ranking of the magnetic orders.", "The ground state's moments on neptunium are the spins alone, without the orbital moments that spin–orbit coupling brings. The real moments on neptunium, and their order, may be quite different, or they may vanish.", "r²SCAN puts the filled 5f levels of neptunium too high and the empty ones too low, which can close a gap.", "Without a U, r²SCAN can turn an insulating sulfide or selenide with moments into a metal, as r²SCAN did GaV₄S₈ in our tests, though most such metals had no gap in HSE06 either.", "r²SCAN can give a metal moments that are too large, or that the real one lacks, and can choose the wrong order."], "caution": "Some of these results are doubtful; see the notes after them.", "values": {"plasma_frequency_eV": 1.39, "rms_fermi_velocity_1e5_m_per_s": 1.98, "resistivity_times_mean_free_path_1e-16_ohm_m2": 55.9, "lowest_plasma_frequency_eV": 0.04, "highest_plasma_frequency_eV": 2.37, "resistivity_times_mean_free_path_along_best_axis_1e-16_ohm_m2": 19.9, "resistivity_times_mean_free_path_along_worst_axis_1e-16_ohm_m2": null}, "structure": {"cell": {"a": 7.531, "b": 3.851, "c": 9.026, "beta": 100.31}, "sites": [["Li", "2e", 0.1577, 0.25, 0.1347], ["Ni", "2e", 0.0798, 0.25, 0.5841], ["Np", "2e", 0.6666, 0.25, 0.1736], ["S", "2e", 0.0788, 0.25, 0.8384], ["S", "2e", 0.6024, 0.25, 0.8578], ["S", "2e", 0.7864, 0.25, 0.4705]], "relaxed_in": "r²SCAN", "starting_structure": "a calculated one from the Alexandria database"}, "ground_state": {"method": "r²SCAN", "program": "dft", "energy_above_hull_meV_per_atom": 68, "magnetic_order": "antiferromagnetic", "kind_of_order_is_decided_in_this_method": false}, "notes_on_the_results": {"notes": ["The plasma frequency is 2.37 eV along b, 0.44 along [101] and 0.04 at 10° from [10−1], with a root mean square of 1.39. On their own k-mesh, these sums have 0.40 states per eV and atom at the Fermi level.", "The resistivity times λ is 19.9 × 10⁻¹⁶ Ω m² along b, 289 along [101] and 33000 at 10° from [10−1], with a harmonic mean of 55.9. A product of over 999 isn't given as a value, since it is only rough, and the k-mesh's noise can make it far too low.", "A plasma frequency under 0.2 eV may be mostly the k-mesh's noise.", "Its free electrons move almost only along one direction. Such a metal often opens a gap by a Peierls distortion, which needs a larger cell or less symmetry than the relaxation allows.", "The remaining notes are on the crystal's structure and ground state.", "The magnetic order is undecided, since the lowest states are too close to rank with confidence."]}, "run_times": {"this_property": ["r²SCAN single point with band energies, 5 runs (24 atoms, 180 k-points, spin-polarised): from 20 min (bands at 44 k-points) to 23 min (bands at 320 k-points) on 16 vCPUs (Intel Xeon), summing to 1.8 h.", "BoltzTraP2, band interpolation and Boltzmann transport, 3 runs (24 atoms, 18 bands): from 4 s (44 irreducible k-points) to 5 s (310 irreducible k-points) on 4 vCPUs (AMD EPYC), summing to 14 s.", "Together these used 29 vCPU-hours."]}}